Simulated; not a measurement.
{"formula": "Ba2Ca(BO3)2", "space_group": "C2/m", "property": "refractive index and optical absorption", "method": {"name": "r²SCAN by independent particles, moved to HSE06's gap, without excitons, local fields, phonons or spin–orbit coupling", "program": "dft", "known_error": "In our tests on 54 crystals with direct gaps over 1.2 eV, it missed the refractive index measured below the gap by 3% on average, while Abbe numbers were about a quarter too high, and absorption near the edge was often only half the measured."}, "notes": ["The remaining notes are on the crystal's structure and ground state.", "The gap in r²SCAN is typically 20 to 30% too narrow, by our tests."], "values": {"refractive_index_at_long_wavelengths": 1.76, "electronic_permittivity": 3.11, "refractive_index_at_589_nm": 1.78, "refractive_index_at_589_nm_by_polarisation": {"at 17° from c": 1.73, "along b": 1.8, "at 12° from a": 1.82}, "birefringence_at_long_wavelengths": 0.078, "birefringence_at_589_nm": 0.082, "abbe_number": 56, "onset_of_direct_absorption_at_1_per_μm_eV": 6.6, "onset_above_band_gap_eV": 0.7, "onset_of_direct_absorption_at_10_per_μm_eV": 7.2, "direct_absorption_at_589_nm_per_μm": 0, "efficiency_of_an_ideal_solar_cell_0.5_μm_thick_by_direct_absorption_percent": 0.0}, "structure": {"cell": {"a": 9.675, "b": 5.446, "c": 6.642, "beta": 119.55}, "sites": [["Ba", "4i", 0.2115, 0, 0.6846], ["Ca", "2a", 0, 0, 0], ["B", "4i", 0.4372, 0, 0.2449], ["O", "4i", 0.2772, 0, 0.1759], ["O", "8j", 0.0176, 0.2805, 0.2733]], "relaxed_in": "r²SCAN", "starting_structure": "a measured one from the Crystallography Open Database"}, "ground_state": {"method": "r²SCAN", "program": "dft", "energy_above_hull_meV_per_atom": 0, "magnetic_order": "none"}, "notes_on_the_results": {"notes": ["Every transition is moved up by 1.08 eV, which makes the least direct gap 5.89 eV, as in HSE06. That is also its band gap.", "The transition across r²SCAN's least direct gap, at Γ, is forbidden or nearly so: its Kane energy 2|p|²/m is under 0.01 eV. The first transition at that point whose mean Kane energy is 1 eV or more lies 1.25 eV higher.", "Direct absorption that is under 1 per μm, but can still matter in a thick piece, begins at the least direct gap of 5.89 eV.", "Some polarisation reaches 1 per μm at 6.51 eV, and at 6.73 eV all of them do, a spread of 0.22 eV.", "Up to 13 eV, the mean ε₂, smoothed, has peaks of 4.3 at 10.1 eV and 3.4 at 12.0 eV.", "The onsets share the error of HSE06's gap. In our tests on crystals other than halides to which it gave 4 to 6 eV, HSE06 missed 14 measured band gaps by 0.4 eV on average, nearly always too narrow, and 28 edges of absorption by as much, either way."]}, "run_times": {"this_property": ["HSE06 single point (11 atoms, 36 k-points): 15 s on 16 vCPUs (AMD EPYC).", "r²SCAN single point with independent-particle optics, 2 runs (11 atoms, 5×5×5 k-mesh): 12 s (1 k-point for the optics, 37 empty bands) and 4.8 min (49 empty bands) on 4 vCPUs (AMD EPYC).", "Together these used 24 vCPU-minutes."]}}